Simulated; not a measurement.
{"material": "C2/m NbAs₂(20-1) on I4₁/amd MoB(001)", "family": "joints between two conductors", "design": {"substrate": "MoB", "film": "NbAs2", "fit": 1}, "method": "One abrupt interface between two stoichiometric slabs in vacuum, at 0 K, with the film strained to the substrate. Indices are on the axes of each space group's standard setting. Each crystal was relaxed beforehand in r²SCAN+rVV10 in VASP. The learned potential PET-MAD ranked its faces and endings, and with D3 chose the arrangement, and but for magnetic metals and some other magnets set the film's thinning and inner displacements and each slab's far face, which DFT holds as they are. r²SCAN+rVV10 in our DFT code (PAW, 480 eV, dipole correction) relaxed up to 6 Å on each side of the interface, and the same atoms of each slab alone, for up to three pairs of endings. The values are those of the pair with the highest work of separation less the cost of its two cuts, which is the potential's less what the bare slabs gain in DFT.", "check_against_measurements": {"summary": "The works were compared with published values for 30 pairs. The 6 pairs of solid elements, whose values rest on estimated surface energies, were 0.27 J/m² off (root mean square), but the 24 of a metal on a carbide, nitride or boride, mostly measured as liquid drops and then raised by 28% (the median by which the solid metals' calculated surface energies exceed their liquids' measured surface tensions), were 1.3 J/m² too high on average, and their differences hardly beat predicting none (1.15 against 1.26 J/m²). The work functions of 41 faces, nearly all of elements, were 0.31 eV off, and 0.11 eV too low on average. Works between other compounds, and the distance, are unchecked. About a fifth of the library was added after this comparison: most of its magnets, ordered alloys and semimetals, every crystal of over 24 atoms, and those with Pr, Nd or a noble gas.", "properties": {"work of separation": {"bar": "missed, with an error in a change of 1.18 J/m², against a bar of 0.45 and 1.44 for predicting no change", "least_change_taken_as_resolved": "1.45 J/m²"}, "contact potential": {"bar": "missed, with an error in a change of 0.41 eV, against a bar of 0.30 and 0.82 for predicting no change", "least_change_taken_as_resolved": "0.45 eV"}}}, "warnings": ["Nothing tests how far the two crystals would react in time, or whether this interface could be grown. Other faces, endings or oxygen contents can give very different values."], "caution": "Some of these results are doubtful; see the notes after them.", "substrate": {"formula": "MoB", "space_group": "I4_1/amd", "lattice_lengths_A": [3.115, 3.115, 16.951], "face": "(001)", "cells_in_the_ending": 1, "outer_planes_before_relaxing": "B, Mo at 0.7 Å, Mo at 2.5 Å", "on_the_relaxed_bare_face": "each element's outermost atom lies at a depth of 0.0 Å for B and 0.4 Å for Mo", "bare_work_function_eV": 4.65}, "film": {"formula": "NbAs2", "space_group": "C2/m", "lattice_lengths_A": [9.362, 3.405, 7.82], "face": "(20-1)", "cells_in_the_ending": 1, "outer_planes_before_relaxing": "As₂, Nb at 0.8 Å, Nb at 1.9 Å, As₂ at 2.6 Å", "on_the_relaxed_bare_face": "each element's outermost atom lies at a depth of 0.0 Å for As and 0.8 Å for Nb", "note": "The lattice lengths are the unstrained crystal's, and the bare levels the strained film's.", "bare_work_function_eV": 5.01}, "fit": "4 cells of NbAs₂(20-1) on 10 of MoB(001), with [010] along [2-10], in 97.0 Å² and 192 atoms; the film is strained by +2.3% and +1.6% in the plane and −0.8% along its normal", "values": {"work_of_separation_J_per_m2": 2.37, "shortest_distance_across_A": 2.12, "contact_potential_eV": 0.36}, "standard_errors": {}, "definitions": {"work_of_separation_J_per_m2": "The energy to part the interface into two relaxed slabs, with the film still strained.", "shortest_distance_across_A": "The shortest distance between an atom of the substrate and one of the film.", "contact_potential_eV": "The film's work function less the substrate's, on the bare faces that join."}, "search": ["the learned potential PET-MAD, with D3's dispersion, relaxed 32 placings, and has a work of separation of 2.65 J/m² for this one", "MoB ends, before relaxing and in one cell of its face, in B, Mo at 0.7 Å, Mo at 2.5 Å", "NbAs₂ ends, before relaxing and in one cell of its face, in As₂, Nb at 0.8 Å, Nb at 1.9 Å, As₂ at 2.6 Å"], "other_endings": [], "bonding": "shortest distance across 2.12 Å (As–B, the film's atom first); contacts within 1.17 times their covalent radii and 0.7 Å of both atoms' shortest: As–B 6.2 per nm² at 2.12–2.20 Å, As–Mo 8.2 per nm² at 2.48–2.75 Å, Nb–B 3.1 per nm² at 2.52–2.86 Å, Nb–Mo 3.1 per nm² at 3.17–3.23 Å", "structure": {"cell_A": [[3.115, 6.23, 0.0], [-12.46, 6.23, 0.0], [0.0, 0.0, 38.4]], "symbols": "B Mo Mo B B Mo Mo B B Mo Mo B B Mo Mo B B Mo Mo B B Mo Mo B B Mo Mo B B Mo Mo B B Mo Mo B B Mo Mo B B Mo Mo B B Mo Mo B B Mo Mo B B Mo Mo B B Mo Mo B B Mo Mo B B Mo Mo B B Mo Mo B B Mo Mo B B Mo Mo B B Mo Mo B B Mo Mo B B Mo Mo B B Mo Mo B B Mo Mo B B Mo Mo B B Mo Mo B B Mo Mo B B Mo Mo B B Mo Mo B As As Nb Nb As As As As Nb Nb As As As As Nb Nb As As As As Nb Nb As As As As Nb Nb As As As As Nb Nb As As As As Nb Nb As As As As Nb Nb As As As As Nb Nb As As As As Nb Nb As As As As Nb Nb As As As As Nb Nb As As", "substrate_atoms": 120, "positions_from_the_learned_potential_A": [[-7.79, 6.23, 6.84], [-6.23, 7.79, 7.17], [-7.79, 6.23, 9.07], [-6.23, 7.79, 9.7], [-7.79, 7.79, 10.77], [-6.23, 9.35, 11.47], [-7.79, 7.77, 13.25], [-6.23, 9.34, 13.93], [-9.35, 7.79, 15.0], [-7.79, 9.34, 15.62], [-9.3, 7.74, 17.57], [-7.79, 9.35, 17.85], [-7.79, 9.35, 6.84], [-9.35, 4.67, 7.17], [-7.79, 9.34, 9.07], [-6.23, 10.9, 9.7], [-7.79, 10.9, 10.77], [-9.35, 6.23, 11.47], [-7.79, 10.91, 13.24], [-9.34, 6.23, 13.96], [-9.35, 10.91, 14.97], [-10.9, 6.25, 15.66], [-9.33, 10.88, 17.49], [-10.87, 6.19, 17.91], [-4.67, 3.12, 6.84], [-3.12, 4.67, 7.17], [-4.67, 3.11, 9.07], [-3.12, 4.67, 9.7], [-4.67, 4.67, 10.77], [-3.12, 6.23, 11.47], [-4.67, 4.67, 13.26], [-3.12, 6.22, 13.97], [-6.23, 4.65, 15.0], [-4.68, 6.21, 15.69], [-6.27, 4.64, 17.52], [-4.76, 6.22, 18.08], [-4.67, 6.23, 6.84], [-3.12, 7.79, 7.17], [-4.67, 6.23, 9.07], [-3.12, 7.79, 9.7], [-4.67, 7.79, 10.77], [-6.23, 3.12, 11.47], [-4.67, 7.77, 13.26], [-3.11, 9.34, 13.95], [-6.24, 7.77, 14.99], [-4.68, 9.33, 15.65], [-6.24, 7.79, 17.5], [-4.72, 9.3, 17.96], [-4.67, 9.35, 6.84], [-6.23, 4.67, 7.17], [-4.67, 9.34, 9.07], [-6.23, 4.67, 9.7], [-7.79, 4.67, 10.77], [-6.23, 6.23, 11.47], [-7.78, 4.68, 13.25], [-6.24, 6.22, 13.97], [-6.24, 10.9, 14.97], [-7.79, 6.22, 15.72], [-6.25, 10.87, 17.51], [-7.78, 6.13, 18.21], [-1.56, 3.12, 6.84], [-0.0, 4.67, 7.17], [-1.56, 3.11, 9.07], [-0.0, 4.67, 9.7], [-1.56, 4.67, 10.77], [-0.0, 6.23, 11.47], [-1.55, 4.67, 13.26], [0.0, 6.23, 13.96], [-3.11, 4.66, 15.01], [-1.55, 6.24, 15.67], [-3.16, 4.72, 17.52], [-1.57, 6.24, 17.94], [-1.56, 6.23, 6.84], [-3.12, 1.56, 7.17], [-1.56, 6.23, 9.07], [-0.0, 7.79, 9.7], [-1.56, 7.79, 10.77], [-3.12, 3.12, 11.47], [-1.55, 7.78, 13.25], [-3.11, 3.11, 13.97], [-3.12, 7.77, 15.0], [-4.67, 3.09, 15.67], [-3.14, 7.8, 17.51], [-4.66, 3.1, 17.92], [-10.9, 6.23, 6.84], [-9.35, 7.79, 7.17], [-10.9, 6.23, 9.07], [-9.35, 7.79, 9.7], [-10.9, 7.79, 10.77], [-9.35, 9.35, 11.47], [-10.9, 7.79, 13.25], [-9.35, 9.35, 13.94], [0.0, 1.57, 15.0], [-10.89, 9.35, 15.68], [0.06, 1.56, 17.62], [1.56, 3.16, 18.0], [1.56, 3.12, 6.84], [-9.35, 10.9, 7.17], [1.56, 3.11, 9.07], [-9.35, 10.9, 9.7], [1.56, 4.67, 10.77], [-0.0, 0.0, 11.47], [1.55, 4.68, 13.25], [-0.01, 0.01, 13.95], [0.01, 4.67, 15.01], [1.56, 6.26, 15.69], [-0.01, 4.69, 17.52], [1.62, 6.23, 17.97], [1.56, 6.23, 6.84], [-0.0, 1.56, 7.17], [1.56, 6.23, 9.07], [-0.0, 1.56, 9.7], [-1.56, 1.56, 10.77], [-0.0, 3.12, 11.47], [-1.56, 1.57, 13.25], [-0.0, 3.12, 13.97], [-3.11, 1.56, 14.99], [-1.55, 3.11, 15.7], [-3.03, 1.54, 17.73], [-1.51, 3.17, 18.04], [-3.88, 5.71, 31.56], [-0.48, 4.02, 31.34], [-2.97, 3.31, 30.78], [1.47, 3.04, 29.72], [-1.09, 2.37, 29.16], [-2.96, 5.25, 28.9], [-5.31, 4.48, 27.02], [-1.75, 2.7, 26.79], [-2.74, 5.14, 26.2], [0.15, 1.74, 25.12], [-0.84, 4.18, 24.53], [-4.29, 3.96, 24.34], [0.36, 1.6, 22.36], [-1.48, 4.5, 22.2], [-4.07, 3.8, 21.69], [0.33, 3.5, 20.37], [-2.31, 2.86, 19.94], [-3.87, 5.68, 19.88], [-9.33, 10.39, 31.56], [-5.93, 8.69, 31.34], [-8.42, 7.99, 30.78], [-3.98, 7.71, 29.72], [-6.54, 7.04, 29.16], [-8.41, 9.93, 28.9], [-10.76, 9.15, 27.02], [-7.2, 7.37, 26.79], [-8.19, 9.81, 26.2], [-5.3, 6.42, 25.12], [-6.29, 8.86, 24.53], [-9.76, 8.65, 24.32], [-5.04, 6.33, 22.42], [-6.92, 9.16, 22.2], [-9.5, 8.51, 21.63], [-5.03, 8.18, 20.4], [-7.63, 7.61, 19.75], [-9.51, 10.46, 19.92], [-2.33, 8.83, 31.56], [1.08, 7.13, 31.34], [-1.41, 6.43, 30.78], [3.03, 6.15, 29.72], [0.47, 5.49, 29.16], [-1.4, 8.37, 28.9], [-3.75, 7.59, 27.02], [-0.19, 5.81, 26.79], [-1.18, 8.25, 26.2], [1.7, 4.86, 25.12], [0.72, 7.3, 24.53], [-2.73, 7.07, 24.33], [1.9, 4.71, 22.39], [0.09, 7.59, 22.2], [-2.46, 6.97, 21.66], [1.91, 6.67, 20.36], [-0.61, 6.04, 19.84], [-5.7, 2.87, 19.75], [-10.89, 7.27, 31.56], [-7.49, 5.57, 31.34], [-6.86, 11.1, 30.78], [-5.54, 4.6, 29.72], [-4.98, 10.16, 29.16], [-9.97, 6.81, 28.9], [-9.2, 12.26, 27.02], [-5.64, 10.48, 26.79], [-9.75, 6.7, 26.2], [-3.75, 9.53, 25.12], [-7.85, 5.74, 24.53], [-8.18, 11.75, 24.34], [-3.52, 9.43, 22.41], [-8.49, 6.09, 22.21], [-7.93, 11.63, 21.7], [-6.59, 5.23, 20.52], [-6.0, 10.68, 20.05], [-10.96, 7.28, 19.77]], "relaxed_positions_A": [[-7.79, 6.23, 6.84], [-6.23, 7.79, 7.17], [-7.79, 6.23, 9.07], [-6.23, 7.79, 9.7], [-7.79, 7.79, 10.77], [-6.23, 9.35, 11.47], [-7.79, 7.77, 13.25], [-6.23, 9.35, 13.93], [-9.35, 7.79, 15.01], [-7.79, 9.35, 15.62], [-9.3, 7.77, 17.61], [-7.78, 9.35, 17.85], [-7.79, 9.35, 6.84], [-9.35, 4.67, 7.17], [-7.79, 9.34, 9.07], [-6.23, 10.9, 9.7], [-7.79, 10.9, 10.77], [-9.35, 6.23, 11.47], [-7.79, 10.92, 13.25], [-9.35, 6.24, 13.98], [-9.35, 10.92, 14.99], [-10.9, 6.25, 15.7], [-9.33, 10.87, 17.53], [-10.87, 6.18, 17.96], [-4.67, 3.12, 6.84], [-3.12, 4.67, 7.17], [-4.67, 3.11, 9.07], [-3.12, 4.67, 9.7], [-4.67, 4.67, 10.77], [-3.12, 6.23, 11.47], [-4.67, 4.68, 13.26], [-3.11, 6.23, 13.96], [-6.23, 4.67, 15.01], [-4.67, 6.23, 15.67], [-6.25, 4.66, 17.51], [-4.71, 6.27, 18.01], [-4.67, 6.23, 6.84], [-3.12, 7.79, 7.17], [-4.67, 6.23, 9.07], [-3.12, 7.79, 9.7], [-4.67, 7.79, 10.77], [-6.23, 3.12, 11.47], [-4.67, 7.78, 13.25], [-3.11, 9.35, 13.95], [-6.23, 7.79, 14.99], [-4.68, 9.35, 15.64], [-6.23, 7.81, 17.52], [-4.7, 9.32, 17.93], [-4.67, 9.35, 6.84], [-6.23, 4.67, 7.17], [-4.67, 9.34, 9.07], [-6.23, 4.67, 9.7], [-7.79, 4.67, 10.77], [-6.23, 6.23, 11.47], [-7.79, 4.69, 13.26], [-6.24, 6.23, 13.97], [-6.23, 10.91, 14.99], [-7.78, 6.24, 15.72], [-6.23, 10.87, 17.54], [-7.74, 6.13, 18.21], [-1.56, 3.12, 6.84], [-0.0, 4.67, 7.17], [-1.56, 3.11, 9.07], [-0.0, 4.67, 9.7], [-1.56, 4.67, 10.77], [-0.0, 6.23, 11.47], [-1.55, 4.67, 13.26], [0.0, 6.23, 13.97], [-3.11, 4.68, 15.01], [-1.55, 6.24, 15.69], [-3.16, 4.72, 17.54], [-1.58, 6.24, 17.99], [-1.56, 6.23, 6.84], [-3.12, 1.56, 7.17], [-1.56, 6.23, 9.07], [-0.0, 7.79, 9.7], [-1.56, 7.79, 10.77], [-3.12, 3.12, 11.47], [-1.56, 7.78, 13.25], [-3.11, 3.11, 13.97], [-3.11, 7.79, 15.0], [-4.67, 3.11, 15.67], [-3.13, 7.81, 17.51], [-4.69, 3.12, 17.96], [-10.9, 6.23, 6.84], [-9.35, 7.79, 7.17], [-10.9, 6.23, 9.07], [-9.35, 7.79, 9.7], [-10.9, 7.79, 10.77], [-9.35, 9.35, 11.47], [-10.91, 7.79, 13.26], [-9.36, 9.35, 13.94], [-0.0, 1.57, 15.02], [-10.9, 9.35, 15.68], [0.02, 1.58, 17.62], [1.56, 3.15, 17.97], [1.56, 3.12, 6.84], [-9.35, 10.9, 7.17], [1.56, 3.11, 9.07], [-9.35, 10.9, 9.7], [1.56, 4.67, 10.77], [-0.0, 0.0, 11.47], [1.55, 4.68, 13.26], [-0.0, 0.01, 13.98], [0.0, 4.67, 15.02], [1.55, 6.24, 15.71], [-0.01, 4.68, 17.58], [1.6, 6.25, 17.98], [1.56, 6.23, 6.84], [-0.0, 1.56, 7.17], [1.56, 6.23, 9.07], [-0.0, 1.56, 9.7], [-1.56, 1.56, 10.77], [-0.0, 3.12, 11.47], [-1.56, 1.56, 13.27], [-0.0, 3.12, 13.97], [-3.11, 1.56, 15.02], [-1.56, 3.12, 15.71], [-3.07, 1.57, 17.65], [-1.55, 3.16, 17.99], [-3.94, 5.63, 31.64], [-0.53, 3.93, 31.42], [-3.02, 3.23, 30.86], [1.41, 2.95, 29.8], [-1.14, 2.28, 29.24], [-3.01, 5.17, 28.98], [-5.36, 4.39, 27.1], [-1.8, 2.61, 26.87], [-2.79, 5.05, 26.28], [0.09, 1.66, 25.2], [-0.9, 4.1, 24.61], [-4.37, 3.89, 24.41], [0.35, 1.53, 22.43], [-1.53, 4.41, 22.26], [-4.11, 3.71, 21.74], [0.34, 3.49, 20.53], [-2.26, 2.78, 19.98], [-4.04, 5.59, 19.9], [-9.39, 10.3, 31.64], [-5.98, 8.6, 31.42], [-8.48, 7.9, 30.86], [-4.04, 7.62, 29.8], [-6.59, 6.96, 29.24], [-8.47, 9.84, 28.98], [-10.81, 9.06, 27.1], [-7.26, 7.28, 26.87], [-8.24, 9.72, 26.28], [-5.36, 6.33, 25.2], [-6.35, 8.77, 24.61], [-9.83, 8.57, 24.36], [-5.11, 6.2, 22.48], [-6.96, 9.09, 22.26], [-9.52, 8.42, 21.63], [-5.07, 8.15, 20.52], [-7.55, 7.51, 19.82], [-9.55, 10.42, 19.96], [-2.38, 8.74, 31.64], [1.03, 7.04, 31.42], [-1.47, 6.34, 30.86], [2.97, 6.07, 29.8], [0.42, 5.4, 29.24], [-1.46, 8.28, 28.98], [-3.8, 7.5, 27.1], [-0.25, 5.72, 26.87], [-1.23, 8.17, 26.28], [1.65, 4.77, 25.2], [0.66, 7.21, 24.61], [-2.81, 7.0, 24.4], [1.87, 4.63, 22.48], [0.03, 7.5, 22.24], [-2.54, 6.86, 21.71], [1.87, 6.57, 20.46], [-0.66, 5.9, 19.93], [-5.7, 2.69, 19.86], [-10.95, 7.18, 31.64], [-7.54, 5.49, 31.42], [-6.92, 11.01, 30.86], [-5.59, 4.51, 29.8], [-5.03, 10.07, 29.24], [-10.02, 6.72, 28.98], [-9.26, 12.18, 27.1], [-5.7, 10.4, 26.87], [-9.8, 6.61, 26.28], [-3.8, 9.44, 25.2], [-7.9, 5.65, 24.61], [-8.26, 11.68, 24.42], [-3.56, 9.31, 22.49], [-8.54, 6.0, 22.26], [-7.99, 11.55, 21.77], [-6.67, 5.04, 20.63], [-6.1, 10.6, 20.09], [-11.06, 7.21, 19.84]], "largest_force_eV_per_A": 0.06}, "notes_on_the_results": {"warnings": ["NbAs₂ has few states at its Fermi level, which its faces, strain or doping can therefore move, and it's calculated without spin–orbit coupling."]}, "run_times": ["structure search with the learned potential PET-MAD and D3 (192 atoms): 251 s on 16 vCPUs (AMD EPYC).", "r²SCAN+rVV10 relaxation of a slab in our DFT code, 3 runs (72 to 192 atoms): 93 to 1,053 s each on 16 vCPUs (Intel Xeon).", "r²SCAN+rVV10 single point of a slab in our DFT code (192 atoms): 522 s on 60 vCPUs (Intel Xeon).", "r²SCAN+rVV10 single point of a slab in our DFT code, 2 runs (72 to 120 atoms): 124 to 302 s each on 16 vCPUs (Intel Xeon)."]}